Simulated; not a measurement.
{"formula": "Zr4Ir12B15", "space_group": "P-1", "property": "electric field gradients and quadrupole couplings", "method": {"name": "r²SCAN", "program": "dft", "known_error": "These runs use's own PAW data, which differ from the ground state's."}, "notes": ["The gradients are for atoms at rest. Vzz is the tensor's principal value of largest size. A coupling is the size of eQVzz/h, for the isotope's tabulated quadrupole moment Q (Stone, IAEA, INDC(NDS)-0833, 2021). A site's number counts its element's sites in the structure's order.", "Spin–orbit coupling is left out, which can move the gradients at and beside Ir. In our tests it moved some heavy elements' by next to nothing, and Bi's in Bi₂Se₃ by over half."], "caution": "Some of these results are doubtful; see the notes after them.", "values": {"sites": {"Zr1": {"Vzz_1e21_V_per_m2": 1.03, "asymmetry": 0.81, "isotope": "91Zr", "quadrupole_coupling_size_MHz": 4.37, "highest_NQR_line_MHz": 1.19}, "Zr2": {"Vzz_1e21_V_per_m2": -0.97, "asymmetry": 0.97, "isotope": "91Zr", "quadrupole_coupling_size_MHz": 4.11, "highest_NQR_line_MHz": 1.09}, "Ir1": {"Vzz_1e21_V_per_m2": 13.7, "asymmetry": 0.39, "Vzz_axis": "at 82° to its shortest bond (to B)", "isotope": "191Ir", "quadrupole_coupling_size_MHz": 270, "highest_NQR_line_MHz": 139}, "Ir2": {"Vzz_1e21_V_per_m2": 12.2, "asymmetry": 0.45, "Vzz_axis": "at 89° to its shortest bond (to B)", "isotope": "191Ir", "quadrupole_coupling_size_MHz": 241, "highest_NQR_line_MHz": 124}, "Ir3": {"Vzz_1e21_V_per_m2": 11.0, "asymmetry": 0.41, "Vzz_axis": "at 65° to its shortest bond (to B)", "isotope": "191Ir", "quadrupole_coupling_size_MHz": 217, "highest_NQR_line_MHz": 112}, "Ir4": {"Vzz_1e21_V_per_m2": 13.3, "asymmetry": 0.45, "Vzz_axis": "along a", "isotope": "191Ir", "quadrupole_coupling_size_MHz": 263, "highest_NQR_line_MHz": 136}, "Ir5": {"Vzz_1e21_V_per_m2": 12.5, "asymmetry": 0.51, "Vzz_axis": "along a", "isotope": "191Ir", "quadrupole_coupling_size_MHz": 247, "highest_NQR_line_MHz": 129}, "Ir6": {"Vzz_1e21_V_per_m2": 11.8, "asymmetry": 0.63, "Vzz_axis": "along a", "isotope": "191Ir", "quadrupole_coupling_size_MHz": 232, "highest_NQR_line_MHz": 124}, "B1": {"Vzz_1e21_V_per_m2": -1.35, "asymmetry": 0.04, "isotope": "11B", "quadrupole_coupling_size_MHz": 1.32, "highest_NQR_line_MHz": 0.662}, "B2": {"Vzz_1e21_V_per_m2": -1.37, "asymmetry": 0.02, "isotope": "11B", "quadrupole_coupling_size_MHz": 1.35, "highest_NQR_line_MHz": 0.674}, "B3": {"Vzz_1e21_V_per_m2": 1.67, "asymmetry": 0.09, "isotope": "11B", "quadrupole_coupling_size_MHz": 1.63, "highest_NQR_line_MHz": 0.819}, "B4": {"Vzz_1e21_V_per_m2": -0.65, "asymmetry": 0.21, "isotope": "11B", "quadrupole_coupling_size_MHz": 0.638, "highest_NQR_line_MHz": 0.321}, "B5": {"Vzz_1e21_V_per_m2": -0.62, "asymmetry": 0.22, "isotope": "11B", "quadrupole_coupling_size_MHz": 0.604, "highest_NQR_line_MHz": 0.304}, "B6": {"Vzz_1e21_V_per_m2": -0.66, "asymmetry": 0.1, "isotope": "11B", "quadrupole_coupling_size_MHz": 0.65, "highest_NQR_line_MHz": 0.326}, "B7": {"Vzz_1e21_V_per_m2": -0.4, "asymmetry": 0.8, "isotope": "11B", "quadrupole_coupling_size_MHz": 0.388, "highest_NQR_line_MHz": 0.214}, "B8": {"Vzz_1e21_V_per_m2": -0.41, "asymmetry": 0.6, "isotope": "11B", "quadrupole_coupling_size_MHz": 0.401, "highest_NQR_line_MHz": 0.213}, "B9": {"Vzz_1e21_V_per_m2": -0.36, "asymmetry": 0.65, "isotope": "11B", "quadrupole_coupling_size_MHz": 0.357, "highest_NQR_line_MHz": 0.19}}}, "structure": {"cell": {"a": 3.53, "b": 7.542, "c": 13.077, "alpha": 90.07, "beta": 90.02, "gamma": 90.03}, "sites": [["Zr", "2i", 0.2459, 0.9988, 0.6645], ["Zr", "2i", 0.2491, 0.5006, 0.1689], ["Ir", "2i", 0.23, 0.2098, 0.4647], ["Ir", "2i", 0.2365, 0.5905, 0.6634], ["Ir", "2i", 0.2403, 0.7009, 0.3717], ["Ir", "2i", 0.247, 0.2007, 0.8726], ["Ir", "2i", 0.2484, 0.0912, 0.1649], ["Ir", "2i", 0.2513, 0.7075, 0.9623], ["B", "1a", 0, 0, 0], ["B", "1d", 0.5, 0, 0], ["B", "1g", 0, 0.5, 0.5], ["B", "2i", 0.2494, 0.423, 0.9748], ["B", "2i", 0.2549, 0.7505, 0.7996], ["B", "2i", 0.2567, 0.8267, 0.2248], ["B", "2i", 0.2617, 0.3265, 0.722], ["B", "2i", 0.2653, 0.2529, 0.3039], ["B", "2i", 0.2744, 0.9203, 0.4755]], "relaxed_in": "r²SCAN", "starting_structure": "a calculated one from the Materials Project"}, "ground_state": {"method": "r²SCAN", "program": "dft", "energy_above_hull_meV_per_atom": 0, "magnetic_order": "none"}, "notes_on_the_results": {"notes": ["By Löwdin's projections in the DFT code, Ir1's d orbitals hold 7.78 electrons, and dxy + dx²−y² − (dxz + dyz)/2 − dz² is −0.09, with z along the axis of Vzz; Ir4's d orbitals hold 7.80 electrons, and dxy + dx²−y² − (dxz + dyz)/2 − dz² is −0.05, with z along the axis of Vzz; Ir5's d orbitals hold 7.80 electrons, and dxy + dx²−y² − (dxz + dyz)/2 − dz² is −0.05, with z along the axis of Vzz. These counts move charge from anions to cations, so they compare only between sites with like neighbours, and to about 0.03 electron. A positive imbalance makes Vzz more positive, but uneven p orbitals, which aren't counted, often outweigh it.", "The gradient at Ir1, Ir2, Ir3, Ir4, Ir5 and Ir6 is less sure than the known error says.", "At Zr1, Zr2, B1, B2, B3, B4, B5, B6, B7, B8 and B9, a coarser mesh of k-points may change the gradient by up to a quarter, or by 0.04 × 10²¹ V/m² where it is small.", "Where the asymmetry is near 1, Vzz's sign and axis say little."]}, "run_times": {"this_property": ["r²SCAN single point with electric field gradients (31 atoms, 288 k-points): 1.9 min on 16 vCPUs (Intel Xeon).", "r²SCAN single point with electric field gradients on a coarser k-mesh as a check (31 atoms, 144 k-points): 2.6 min on 4 vCPUs (Intel Xeon).", "r²SCAN single point (31 atoms, 256 k-points): 76 s on 16 vCPUs (Intel Xeon).", "Together these used 61 vCPU-minutes."]}}